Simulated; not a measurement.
{"formula": "Ir2FeSi", "space_group": "P4/mmm", "property": "optical response and colour of a metal", "method": {"name": "r²SCAN", "program": "dft", "known_error": "In our tests on 21 metals, its reflectance near 633 nm missed the measured one by 4 percentage points in the median, but by 19 to 28 in copper, TiN and AuAl₂, and in an earlier test by 38 in VN."}, "notes": ["The spectrum is that of independent particles, without local fields or spin–orbit coupling. The free electrons' damping isn't calculated, but taken as 0.1 eV. The transitions between bands are smeared by 0.1 eV, and their lifetimes, which would smooth peaks and dips, are left out.", "A reflectance is a flat surface's at normal incidence, and the colour is that of its mirror reflection in daylight. They and ε are means over polarisations. The film is free-standing and has that mean ε, and the sunlight is AM1.5G. The sphere is far smaller than the wavelength, and a value for a range is a mean over photon energy.", "These are the figures of the magnetic order that is given, and can change much with that order. The plasma energy and colour can be far off if the moments are false.", "The lowest plasmon is taken as the first energy at which ε₁ rises through zero with an ε₂ under 2, or under 5 if that zero is sharp.", "The remaining notes are on the crystal's structure and ground state.", "r²SCAN puts the magnetic metals Cr, Fe and Co too low in energy beside many of their compounds, so one that has been made can seem unstable, most of all where that element is among its competing phases.", "r²SCAN can give a metal moments that are too large, or that the real one lacks, and can choose the wrong order."], "structure": {"cell": {"a": 2.826, "c": 6.644}, "sites": [["Ir", "2g", 0, 0, 0.2809], ["Fe", "1c", 0.5, 0.5, 0], ["Si", "1d", 0.5, 0.5, 0.5]], "relaxed_in": "r²SCAN", "starting_structure": "a calculated one from the Alexandria database"}, "values": {"unscreened_plasma_energy_of_free_electrons_eV": 4.98, "least_unscreened_plasma_energy_over_polarisations_eV": 2.07, "polarisation_of_plasmon_and_onset": "across c", "lowest_plasmon_eV": null, "interband_onset_eV": null, "reflectance_percent": {"450 nm": 50, "550 nm": 51, "633 nm": 51, "650 nm": 51}, "permittivity_at_633_nm": {"ε1": 4.7, "ε2": 18}, "interband_ε2": {"0.5 eV": 21, "0.75 eV": 37, "1 eV": 36, "1.25 eV": 31, "1.5 eV": 32, "2 eV": 19, "3 eV": 16, "5 eV": 9.5}, "colour_CIELAB": {"L*": 77, "a*": 0, "b*": 1, "C*": 1}, "sunlight_absorbed_by_an_opaque_piece_percent": 42, "daylight_through_a_10_nm_film_percent": 24, "width_of_hyperbolic_range_eV": 0.41, "absorption_of_a_small_sphere_in_water_um2_per_um3": {"400 to 700 nm": 13, "700 to 1350 nm": 5.7}, "mean_interband_ε2_from_800_to_2500_nm": 33}, "ground_state": {"method": "r²SCAN", "program": "dft", "energy_above_hull_meV_per_atom": 77, "magnetic_order": "antiferromagnetic"}, "notes_on_the_results": {"notes": ["The free electrons' plasma energy is 4.98 eV (5.9 across c and 2.1 along c). The plasmon is given for light polarised across c, where the crystal conducts best. That polarisation's ε₁ first rises through zero at 1.23 eV, but with an ε₂ of 15 that is too damped to count as a plasmon. That polarisation has no plasmon up to 24 eV.", "Up to 8 eV, the mean ε₂ of the transitions between bands has a local peak of 39 at 0.9 eV. For light polarised across c, the ε₂ of the transitions between bands is already over 1 at 0.3 eV, the lowest energy that is looked at, so no onset is given.", "At 633 nm, by axis, ε is 10 + 19i across c and −6.0 + 18i along c. Depending on the polarisation, it reflects 48% across c and 59% along c, a contrast of 12 points by the unrounded values.", "The absorption of a small sphere of it in water has no strong, clear peak between 0.5 and 5 eV, but rises to 54 μm² per μm³ by 5 eV. The sphere's plasmon needs ε₁ near −3.5 and a small ε₂.", "From 0.3 eV, the lowest energy that is looked at, to 0.71 eV the crystal is hyperbolic: ε₁ is negative for one polarisation and positive for another, and in both larger in size than ε₂. The loss matters least at 0.36 eV, where ε is −212 + 80i across c and 55 + 17i along c. Its upper end is set by the positive ε₁, and just beyond it ε is 78 + 81i along c."]}, "run_times": {"this_property": ["r²SCAN single point with independent-particle optics (8 atoms, 900 k-points, 450-point k-mesh for the optics, 120 bands, k·p interpolation between the k-points, spin-polarised): 4.2 min on 4 vCPUs (AMD EPYC)."]}}